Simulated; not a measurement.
{"series": "Exchange of Me in SiMe3Z with NH3, in the gas", "what_changes": "the ligand Z, which stays", "about": "These values are gathered from the members' own records, and the series may have further members that aren't given here. A pair of members is compared in the methods that have both. The methods disagree on it if two put it in opposite orders, each by more than any stated margin, and it's otherwise too close to tell if one is within that margin. Signs are counted likewise. A percentage is null where the mean size is within the margin. Agreement between methods doesn't show that they're right.", "quantities": [{"quantity": "the reaction's enthalpy at 298 K, in kJ/mol", "methods_and_checks": ["Single points, in Gaussian bases, on PBE0-D3(BJ) structures, with shared vibrational and spin–orbit terms. CCSD(T) is in a triple-zeta basis, with MP2's correction to quadruple zeta. A member may never have been made. The check that follows covers only the members that are marked as within it. On 30 measured exchange enthalpies (nearly all the mean, per ligand, of replacing all of a centre's halides, methyls or hydrides with HF or water), ωB97M-V is off by a mean of 5 kJ/mol (11%), and passes the marks that were set beforehand."], "members": [{"member": "SiHMe3 (Z = H)", "note": "It's within the check.", "ωB97M-V": -55.4, "PBE0-D3(BJ)": -51.3, "r²SCAN-D4": -56.3, "ωB97M(2)": -56.0, "CCSD(T)": -56.4}, {"member": "SiMe4 (Z = Me)", "note": "It's within the check.", "ωB97M-V": -56.4, "PBE0-D3(BJ)": -52.1, "r²SCAN-D4": -57.2, "ωB97M(2)": -57.0, "CCSD(T)": -57.4}, {"member": "SiMe3Cl (Z = Cl)", "note": "It's within the check.", "ωB97M-V": -62.7, "PBE0-D3(BJ)": -58.9, "r²SCAN-D4": -64.1, "ωB97M(2)": -63.1, "CCSD(T)": -63.4}, {"member": "SiMe3(NMe2) (Z = NMe2, dimethylamido)", "note": "It's within the check.", "ωB97M-V": -65.9, "PBE0-D3(BJ)": -62.0, "r²SCAN-D4": -67.2, "ωB97M(2)": -66.6, "CCSD(T)": -66.9}, {"member": "SiMe3(NEt2) (Z = NEt2, diethylamido)", "note": "It's within the check.", "ωB97M-V": -65.8, "PBE0-D3(BJ)": -61.8, "r²SCAN-D4": -67.2, "ωB97M(2)": -66.8, "CCSD(T)": -67.2}, {"member": "SiMe3(NC4H8) (Z = NC4H8, pyrrolidino)", "note": "It's within the check.", "ωB97M-V": -64.3, "PBE0-D3(BJ)": -60.4, "r²SCAN-D4": -65.5, "ωB97M(2)": -64.9, "CCSD(T)": -65.3}, {"member": "SiMe3(NHSiMe3) (Z = NHSiMe3, trimethylsilylamido)", "note": "It's within the check.", "ωB97M-V": -66.4, "PBE0-D3(BJ)": -62.1, "r²SCAN-D4": -67.8, "ωB97M(2)": -67.3, "CCSD(T)": -67.5}, {"member": "SiMe3(OMe) (Z = OMe, methoxo)", "note": "It's within the check.", "ωB97M-V": -67.2, "PBE0-D3(BJ)": -62.9, "r²SCAN-D4": -67.8, "ωB97M(2)": -67.7, "CCSD(T)": -67.9}, {"member": "SiMe3(OEt) (Z = OEt, ethoxo)", "note": "It's within the check.", "ωB97M-V": -66.9, "PBE0-D3(BJ)": -62.6, "r²SCAN-D4": -67.5, "ωB97M(2)": -67.4, "CCSD(T)": -67.6}], "agreement": {"margin": 4.0, "all methods": {"on_each_member's_sign": {"agree": 9, "disagree": 0}, "on_each_pair's_order": {"agree": 14, "disagree": 0, "too_close_to_tell": 22}}, "PBE0-D3(BJ) against ωB97M-V": {"on_each_member's_sign": {"agree": 9, "disagree": 0}, "on_each_pair's_order": {"agree": 14, "disagree": 0, "too_close_to_tell": 22}, "mean_difference": 4.1, "mean_absolute_difference_as_percent_of_the_mean_size": 6.5, "mean_absolute_difference_in_changes_between_members_as_percent_of_their_mean_size": 4.9}, "r²SCAN-D4 against ωB97M-V": {"on_each_member's_sign": {"agree": 9, "disagree": 0}, "on_each_pair's_order": {"agree": 14, "disagree": 0, "too_close_to_tell": 22}, "mean_difference": -1.07, "mean_absolute_difference_as_percent_of_the_mean_size": 1.7, "mean_absolute_difference_in_changes_between_members_as_percent_of_their_mean_size": 8.2}, "ωB97M(2) against ωB97M-V": {"on_each_member's_sign": {"agree": 9, "disagree": 0}, "on_each_pair's_order": {"agree": 16, "disagree": 0, "too_close_to_tell": 20}, "mean_difference": -0.644, "mean_absolute_difference_as_percent_of_the_mean_size": 1.0, "mean_absolute_difference_in_changes_between_members_as_percent_of_their_mean_size": 4.6}, "CCSD(T) against ωB97M-V": {"on_each_member's_sign": {"agree": 9, "disagree": 0}, "on_each_pair's_order": {"agree": 16, "disagree": 0, "too_close_to_tell": 20}, "mean_difference": -0.956, "mean_absolute_difference_as_percent_of_the_mean_size": 1.5, "mean_absolute_difference_in_changes_between_members_as_percent_of_their_mean_size": 5.2}}}, {"quantity": "the saddle point's enthalpy over the separate reactants at 298 K, in kJ/mol", "methods_and_checks": ["Single points, in Gaussian bases, on PBE0-D3(BJ) structures, with shared vibrational and spin–orbit terms. CCSD(T) is in a triple-zeta basis, with MP2's correction to quadruple zeta. A member may never have been made. The check that follows covers only the members that are marked as within it. A check on 9 measured activation energies (of β-hydride elimination from alkyls of B, Al and Ga, and of the decay of SiH4, Si2H6 and GeH4) missed its marks, as only 5 gave a saddle in PBE0. With ωB97M-V added for such saddles, 9 of the same cases give one, and ωB97M-V is off by a mean of 10 kJ/mol (6.3%), and most on Si2H6, whose saddle lies under its products. Its changes between like molecules are 83% off, and too few are clear for a verdict. Any complex of the two reactants isn't calculated here. Where a Lewis acid meets a base such as NH3 or H2O, the barrier from their complex can be higher by 100 kJ/mol or more."], "members": [{"member": "SiHMe3 (Z = H)", "ωB97M-V": 208.2, "PBE0-D3(BJ)": 197.0, "r²SCAN-D4": 196.0, "ωB97M(2)": 214.5, "CCSD(T)": 214.3}, {"member": "SiMe4 (Z = Me)", "ωB97M-V": 217.8, "PBE0-D3(BJ)": 208.6, "r²SCAN-D4": 207.3, "ωB97M(2)": 224.0, "CCSD(T)": 223.2}, {"member": "SiMe3Cl (Z = Cl)", "ωB97M-V": 225.4, "PBE0-D3(BJ)": 212.5, "r²SCAN-D4": 210.5, "ωB97M(2)": 233.2, "CCSD(T)": 233.5}, {"member": "SiMe3(NMe2) (Z = NMe2, dimethylamido)", "ωB97M-V": 207.8, "PBE0-D3(BJ)": 198.6, "r²SCAN-D4": 196.9, "ωB97M(2)": 213.9, "CCSD(T)": 213.7}, {"member": "SiMe3(NEt2) (Z = NEt2, diethylamido)", "ωB97M-V": 212.2, "PBE0-D3(BJ)": 203.6, "r²SCAN-D4": 202.5, "ωB97M(2)": 218.3, "CCSD(T)": 217.9}, {"member": "SiMe3(NC4H8) (Z = NC4H8, pyrrolidino)", "ωB97M-V": 205.4, "PBE0-D3(BJ)": 196.3, "r²SCAN-D4": 194.6, "ωB97M(2)": 211.4, "CCSD(T)": 211.2}, {"member": "SiMe3(NHSiMe3) (Z = NHSiMe3, trimethylsilylamido)", "ωB97M-V": 202.6, "PBE0-D3(BJ)": 193.3, "r²SCAN-D4": 192.1, "ωB97M(2)": 207.8, "CCSD(T)": 207.2}, {"member": "SiMe3(OMe) (Z = OMe, methoxo)", "ωB97M-V": 195.7, "PBE0-D3(BJ)": 185.5, "r²SCAN-D4": 184.6, "ωB97M(2)": 202.4, "CCSD(T)": 202.5}, {"member": "SiMe3(OEt) (Z = OEt, ethoxo)", "ωB97M-V": 195.7, "PBE0-D3(BJ)": 185.9, "r²SCAN-D4": 184.5, "ωB97M(2)": 202.4, "CCSD(T)": 202.4}], "agreement": {"margin": 4.0, "all methods": {"on_each_member's_sign": {"agree": 9, "disagree": 0}, "on_each_pair's_order": {"agree": 28, "disagree": 0, "too_close_to_tell": 8}}, "PBE0-D3(BJ) against ωB97M-V": {"on_each_member's_sign": {"agree": 9, "disagree": 0}, "on_each_pair's_order": {"agree": 28, "disagree": 0, "too_close_to_tell": 8}, "mean_difference": -9.94, "mean_absolute_difference_as_percent_of_the_mean_size": 4.8, "mean_absolute_difference_in_changes_between_members_as_percent_of_their_mean_size": 12.6}, "r²SCAN-D4 against ωB97M-V": {"on_each_member's_sign": {"agree": 9, "disagree": 0}, "on_each_pair's_order": {"agree": 28, "disagree": 0, "too_close_to_tell": 8}, "mean_difference": -11.3, "mean_absolute_difference_as_percent_of_the_mean_size": 5.4, "mean_absolute_difference_in_changes_between_members_as_percent_of_their_mean_size": 13.3}, "ωB97M(2) against ωB97M-V": {"on_each_member's_sign": {"agree": 9, "disagree": 0}, "on_each_pair's_order": {"agree": 30, "disagree": 0, "too_close_to_tell": 6}, "mean_difference": 6.34, "mean_absolute_difference_as_percent_of_the_mean_size": 3.1, "mean_absolute_difference_in_changes_between_members_as_percent_of_their_mean_size": 6.7}, "CCSD(T) against ωB97M-V": {"on_each_member's_sign": {"agree": 9, "disagree": 0}, "on_each_pair's_order": {"agree": 30, "disagree": 0, "too_close_to_tell": 6}, "mean_difference": 6.12, "mean_absolute_difference_as_percent_of_the_mean_size": 2.9, "mean_absolute_difference_in_changes_between_members_as_percent_of_their_mean_size": 9.9}}}]}